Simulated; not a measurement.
{"formula": "NbFeB2", "space_group": "Pnma", "property": "Bader charges", "method": {"name": "r²SCAN, with Bader's analysis of the density", "program": "our DFT code", "known_error": "In our tests on over 100 crystals, our DFT code's and VASP's mean charges of an element differed by 0.01 e in the median, and by about 0.3 e at most, in perchlorates, where our DFT code's match a calculation with all the electrons."}, "notes": ["A Bader charge is not an oxidation state: in a salt it's usually smaller, and in an alloy it also counts how the atoms share the space.", "Our own script averages the atoms' charges, and gives any maximum of the density on a bond between two like atoms of a non-metal or metalloid to those atoms.", "Electrons between the atoms, as in an electride, count as an atom's unless the density has a maximum there.", "The remaining notes are on the crystal's structure and ground state.", "r²SCAN puts the magnetic metals Cr, Fe and Co too low in energy beside many of their compounds, so one that has been made can seem unstable, most of all where that element is among its competing phases.", "r²SCAN can give a metal moments that are too large, or that the real one lacks, and can choose the wrong order."], "structure": {"cell": {"a": 6.159, "b": 3.077, "c": 8.272}, "sites": [["Nb", "4c", 0.1352, 0.25, 0.1345], ["Fe", "4c", 0.4911, 0.25, 0.891], ["B", "4c", 0.165, 0.25, 0.8308], ["B", "4c", 0.2493, 0.25, 0.4231]], "relaxed_in": "r²SCAN", "starting_structure": "a calculated one, made by putting other elements into a structure from the Materials Project or the Crystallography Open Database and relaxing it with the learned potential PET-OMat"}, "values": {"mean_charges_e": {"Nb": 1.46, "Fe": 0.19, "B": -0.82}, "mean_basin_volumes_Å3": {"Nb": 11.8, "Fe": 10.0, "B": 8.7}}, "ground_state": {"method": "r²SCAN", "program": "our DFT code", "energy_above_hull_meV_per_atom": 12, "magnetic_order": "antiferromagnetic"}, "run_times": {"this_property": ["Our DFT code, r²SCAN single point with Bader charges (16 atoms, 560 k-points, spin-polarised): 50 s on 16 vCPUs (AMD EPYC)."]}}